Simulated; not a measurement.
{"defect": "a dangling bond on Ge, backed by three Ge", "passivant": "H", "place": "1.4 Å into the Ge from interface 2, Ge(001) under GeO₂", "stack": "GeO₂ on Ge(001)", "series": ["one dangling bond's passivants (at H102, a dangling bond on Ge, backed by three Ge) in a stack of GeO₂ on Ge(001), by the passivant", "H on the dangling bonds in a stack of GeO₂ on Ge(001)"], "model": "The clean cell has 193 atoms and is 11.4 × 11.4 Å in the plane. It repeats 18 Å of Ge and 11 Å of amorphous GeO₂, with no vacuum. In the plane the Ge has r²SCAN's lattice constant (a = 5.677 Å). The film is one small, fully bonded network of about 3.6 g/cm³, which stands in for the glass. The channel's atoms with one, two and three bonds to O number 4, 4 and 0 at interface 1, and 1, 4 and 3 at interface 2. The cell is one of 48 networks that were annealed by switching bonds under a model of springs, with six H atoms on chosen sorts of site. The learned potential PET-MAD relaxed the lowest, and r²SCAN chose among eight for a low energy, a clean gap, a small field in the channel and a usual density. The cell was aged until 47 anneals and pushes with PET-MAD proposed nothing that r²SCAN put 0.01 eV lower. r²SCAN then relaxed its atoms and its period. A real interface has many local structures, and this is only one.", "method": "Plane-wave PAW DFT in our DFT code, with waves that fade out about a cutoff of 510 eV and end at 561, the one k-point (¼, ¼, ¼) and 0.01 eV of Gaussian smearing. The meta-GGA r²SCAN and the screened hybrid HSE06 each relaxed all the atoms, at a fixed lattice. The learned potential PET-MAD, which knows no charge, relaxed 11 starts of the bare defect and 12 with the passivant, and proposed their forms. Rough neutral single points, and then the relaxed states' orbitals, suggested which charges could be stable with the Fermi level between about -1.6 and 2.0 eV on HSE06's scale below. No charge past ±4 was tried, nor past ±2 in a cell that differs from the clean one only by an O atom or an added H. r²SCAN relaxed the likeliest forms, and any that were built by rule, with the charge +1, 0 or −1 when bare and 0 with the passivant. In each charge that the passivated one held, it also relaxed any new form among the lowest two that another learned potential found from those forms and 32 or more distortions. HSE06 relaxed the lowest of them, and further starts. Each charge's lowest state was then solved again with a free spin and a search for lower electronic states. A charge counts only if it stays at the defect, and its periodic images are removed by this study's own solution of Komsa and Pasquarello's model for layered dielectrics. The single points are only of the charges that HSE06 holds. So small a cell can't show a shallow level. A layer's band edges are calculated apart, in the same functional on a k-mesh, and lined up by the potential at its inner atoms. They are the bulk material's, and lack a thin layer's confinement, though a monolayer's are those of the lone sheet. A crystal's have r²SCAN's shift from spin–orbit coupling, which nothing else has, and a glass's lie in the tails of its bands. No energy has vibrations or temperature.", "known_errors": "Against 10 measured activation energies of H₂'s reaction with dangling bonds and of the H's loss, with zero-point terms, HSE06 was 0.35 eV off on average (16% of their size). That missed our marks, but beat predicting no change between like cases. The others' mean misses were: HISS 0.36 eV (17%), r²SCAN 0.39 eV (18%). At the Si and Ge of a channel, its barriers counted from H₂ in the gas were on average 0.33 eV too low (21%), and its energies to free an H atom 0.48 eV too high (18%). Some of the measured barriers count from H₂ dissolved in the oxide, which could move that first error by 0.1 eV (6%) either way. Those are all in Si, SiGe, SiC or SiO₂, and no other material's, passivant's or step's energy was checked. r²SCAN's anharmonic X–H stretches were on average 2.6% from 12 measured ones, some of them on free surfaces. That failed our check, as it did no better between like cases than predicting no change. Against 10 measured levels of dangling bonds at Si and SiC under SiO₂, HSE06 was 0.58 eV off on average (28% of the gap). That failed our check, as it did no better between like cases than predicting no change. On Si its +1/0 levels were on average 0.31 eV too low (28%), and its 0/−1 levels 0.13 eV too high (12%). On SiC those of a C adatom over a second-layer C, which may not be the measured centre, were 2.01 eV too high (62%). Against 46 measured levels of main-group defects in bulk crystals, placed in the middle of such stacks' channels, HSE06 gave a value for 43, and was 0.13 eV off on average (7% of the gap). That missed our marks, but beat predicting no change between like cases. Against 24 measured levels of transition metals placed likewise, HSE06 was 0.18 eV off on average (13% of the gap). That passed our check. Against 9 measured levels in insulators, which are less surely assigned, HSE06 gave a value for 7, and was 0.54 eV off on average (8% of the insulator's calculated gap), mostly too low. That missed our marks, but beat predicting no change between like cases. Against 36 measured valence offsets at insulators, HSE06 was 0.73 eV off on average (36% of their size), mostly too low. That missed our marks, but beat predicting no change between like cases. HSE06's isotropic hyperfine couplings were a median of 22% from 9 measured ones. That missed our marks, but beat predicting no change between like cases. This stack's HSE06 barrier for holes from Ge into amorphous GeO₂, as a mean over its interfaces, is 0.64 eV (16%) under the median of 3 laboratories' measurements, which span 0.9 eV. A 4×4 k-mesh moved r²SCAN's formation energies of seven defects by up to 0.03 eV (about 1%) in a stack on Si that is 12 Å wide, and a Si vacancy's by 0.18 eV (about 5%) in one of 11 Å. The search for forms had one round unless the method says two, and it can miss a lower one, above all in a glass. After one round, a harder search put some charge over 0.1 eV lower in r²SCAN in 18 of 70 random defects, by 0.55 eV on average (19% of those formation energies) and up to 1.3. After two, a third round did so in 8 of 50 others, by 0.47 eV on average (23% of those formation energies) and up to 1.0. A state with fewer than two unpaired electrons had our DFT code's light search for lower electronic states, and its standard one lowered none of 180 such states. In 139 defects, VASP's r²SCAN levels on the same structures differed by 0.02 eV on average (0.8% of the first layer's HSE06 gap). In 73 cases drawn at random, a wider search from another seed found a passivated form over 0.1 eV lower in r²SCAN for 21, by up to 3.44 eV (74% of its binding energy). In 69 cases, VASP's r²SCAN binding energy on the same structures differed by 0.03 eV on average (0.5%).", "notes": ["The passivated site is the clean stack's own, which was built round this H.", "In each charge the search preferred forms in which the passivant stays as a cap on that atom. One with other bonds can be lower.", "The lone interstitial: In HSE06's charge +1 it brings the new bonds Ge50–H194 and Ge58–H194. In HSE06's charge −1 it brings the new bond Ge58–H194.", "Bare: At a level outside the gap of Ge, one of the two charges would in time give its carrier to those bands. It stays at the defect here, since this thin cell's gap is wider or its own atoms hold it.", "With the passivant: No other charge was run, as no form had an orbital at the defect that could take one in that range. This cell can't show a shallow level."], "conventions": "Edges, levels and orbitals count from each functional's own valence edge of Ge, where that layer comes nearest to the bare defect, though a lone interstitial inside that layer counts from the edge at its own place. A built-in field makes that edge vary with depth, which moves any energy that changes the charge. A binding energy is what it takes to remove the passivant, and a reaction energy is negative where passivation gives energy off. An energy at an edge or at mid-gap has the Fermi level there in Ge, and each defect in its lowest held charge. Atoms keep their numbers in the clean stack, added ones follow those, and z runs across the layers. Each near atom is at its periodic image nearest the defect, so a bond may cross the cell's edge. An IAO charge is an atom's charge in our DFT code's intrinsic atomic orbitals.", "band_edges_eV": {"HSE06": {"Ge": {"valence": 0.0, "conduction": 0.67}, "amorphous GeO₂": {"valence": -3.17, "conduction": 2.01}}, "HISS": {"Ge": {"valence": 0.0, "conduction": 0.93}, "amorphous GeO₂": {"valence": -3.66, "conduction": 2.62}}, "TASK": {"Ge": {"valence": 0.0, "conduction": 0.73}, "amorphous GeO₂": {"valence": -2.78, "conduction": 2.45}}, "r²SCAN": {"Ge": {"valence": 0.0, "conduction": 0.26}, "amorphous GeO₂": {"valence": -2.48, "conduction": 1.46}}, "G₀W₀ from HSE06, in the bulk crystal, on HSE06's scale, with no like correction to the defect's levels": {"known_error": "G₀W₀'s edges aren't shown to be better than the hybrids'.", "Ge": {"valence": -0.51, "conduction": 0.27}}}, "binding_energy_eV": {"against a free H atom": {"with both in charge 0": {"HSE06": 2.81, "HISS": 2.95, "r²SCAN": 2.83}, "at the valence edge": {"HSE06": 2.81, "HISS": 2.95, "r²SCAN": 2.76}, "at mid-gap": {"HSE06": 2.6, "HISS": 2.84, "r²SCAN": 2.63}, "at the conduction edge": {"HSE06": 2.27, "HISS": 2.38, "r²SCAN": 2.49}}, "against interstitial H, as found at one place 6.3 Å into the Ge": {"at the valence edge, where HSE06 gives that the charge +1": {"HSE06": 1.81, "r²SCAN": 1.8}, "at mid-gap, where HSE06 gives that the charge −1": {"HSE06": 1.93, "r²SCAN": 1.8}, "at the conduction edge, where HSE06 gives that the charge −1": {"HSE06": 1.27, "r²SCAN": 1.61}}}, "reaction_energy_at_mid-gap_eV": {"exchanging atoms with H₂ molecules": {"HSE06": -0.34, "HISS": -0.58, "r²SCAN": -0.29}}, "effect on the gap of Ge": {"bare, it has a deep level in the gap; with the passivant, it is neutral across the gap": ["HSE06", "HISS"], "bare, it has the charge −1 across the gap, as a fixed charge or an ionised acceptor; with the passivant, it is neutral across the gap": ["r²SCAN"]}, "lowest_held_charges_as_the_Fermi_level_rises_through_that_gap": {"bare": {"HSE06": ["0", "−1"], "HISS": ["0", "−1"], "TASK": ["0", "−1"], "r²SCAN": ["−1"]}, "passivated": {"HSE06": ["0"], "HISS": ["0"], "r²SCAN": ["0"]}}, "charge_transition_levels_eV": {"bare": {"+1/0": {"HSE06": -0.31, "HISS": -0.3, "TASK": -0.68, "r²SCAN": -0.46}, "0/−1": {"HSE06": 0.12, "HISS": 0.36, "TASK": 0.06, "r²SCAN": -0.07}}, "passivated": "No deep level was found."}, "agreement_of_the_functionals": {"spread_of_the_binding_energy_at_mid-gap": "0.24 eV, or 9% of HSE06's binding energy", "all_give_the_reaction_with_the_elements_one_sign": true, "all_give_one_effect_on_the_gap": false}, "bare_at_mid-gap_in_HSE06": [{"charge": "−1", "net_spin_moment_mu_B": 0, "atoms": [{"atom": "Ge4", "bonds_angstrom": {"Ge15": 2.531, "Ge10": 2.557, "Ge3": 2.623}, "bond_angles_degrees": [92.8, 101.0, 101.4], "iao_charge": -0.02, "iao_charge_in_the_clean_stack": 0.12}], "largest_move_of_a_host_atom_angstrom": {"within 5 Å": 0.46, "beyond": 0.07}, "localised_orbitals": [{"eV": -0.22, "spin": "both", "filling": 1.0, "share_on_the_near_atoms": 0.64, "largest_shares": {"Ge4": 0.28, "Ge15": 0.07, "Ge3": 0.07, "Ge10": 0.05}}], "included_correction_for_periodic_images_eV": 0.04}], "passivated_in_HSE06": [{"charge": "0", "net_spin_moment_mu_B": 0, "atoms": [{"atom": "Ge4", "bonds_angstrom": {"H102": 1.513, "Ge15": 2.458, "Ge10": 2.485, "Ge3": 2.532}, "bond_angles_degrees": [102.0, 104.2, 108.0, 111.1, 111.6, 119.9], "iao_charge": 0.12, "iao_charge_in_the_clean_stack": 0.12}, {"atom": "H102", "bonds_angstrom": {"Ge4": 1.513}, "iao_charge": -0.02, "iao_charge_in_the_clean_stack": -0.02}], "distances_across_the_defect_angstrom": {"Ge4–H102": 1.51}, "largest_move_of_a_host_atom_angstrom": {"within 5 Å": 0.01, "beyond": 0.01}, "included_correction_for_periodic_images_eV": 0.0, "near_atoms_angstrom": {"H102": [0.24, 0.06, -0.71], "Ge4": [-0.24, -0.06, 0.71], "O171": [-0.38, 1.93, -1.9], "Ge15": [1.64, -0.88, 2.08], "Ge3": [-2.07, -1.8, 0.5], "Ge10": [-1.05, 1.95, 1.93], "O162": [2.32, 0.6, -1.87], "Ge123": [1.36, 2.08, -1.81], "O154": [1.71, 2.67, -0.22], "O173": [1.83, -2.25, -2.07], "Ge113": [2.52, -0.84, -2.83], "Ge120": [-1.92, 2.67, -2.27], "O163": [-1.5, -2.15, -3.09], "Ge128": [-2.84, -2.22, -1.93], "Ge20": [0.3, -2.33, 3.5], "Ge12": [-1.16, -3.6, 1.97], "Ge19": [-2.58, 0.64, 3.37], "Ge11": [-3.9, -0.84, 1.88], "O132": [1.47, -0.63, -4.19]}}], "hydrogen's_vibrations_in_r²SCAN": {"charge": "0", "stretches_with_only_that_bond's_atoms_moving_per_cm": [{"bond": "Ge4–H102", "length_angstrom": 1.511, "with_H": {"harmonic": 2211, "anharmonic_fundamental": 2148}, "with_D": {"harmonic": 1575, "anharmonic_fundamental": 1542}}], "harmonic_modes_of_its_H_with_all_other_atoms_held_per_cm": [521, 624, 2201], "their_zero_point_energy_eV": {"H": 0.207, "D": 0.147}}, "run_times": ["r²SCAN relaxation in our DFT code, 41 runs (192 to 194 atoms): 103 to 2,552 s each on 16 vCPUs (AMD EPYC, AMD EPYC 9755, Intel Xeon).", "search of the defect's forms with the learned potential PET-MAD, 4 runs (192 to 194 atoms): 136 to 215 s each on 16 vCPUs (AMD EPYC, Intel Xeon).", "r²SCAN single point with a search for lower states in our DFT code, 9 runs (192 to 194 atoms): 159 to 633 s each on 16 vCPUs (AMD EPYC, Intel Xeon, Intel Xeon Platinum 8488C).", "r²SCAN rough single points on the proposed forms in our DFT code, 7 runs (192 to 194 atoms): 49 to 159 s each on 16 vCPUs (AMD EPYC, Intel Xeon).", "HSE06 relaxation in our DFT code, 5 runs (193 to 194 atoms): 317 to 1,253 s each on 32 vCPUs (AMD EPYC, AMD EPYC 9755, Intel Xeon).", "HSE06 single point with a search for lower states in our DFT code, 4 runs (192 to 193 atoms): 43 to 49 s each on one H200.", "HSE06 relaxation in our DFT code, 3 runs (192 atoms): 15 to 25 s each on one H200.", "HISS single point with a search for lower states in our DFT code, 4 runs (192 to 193 atoms): 60 to 92 s each on one H200.", "TASK single point with a search for lower states in our DFT code, 4 runs (192 to 193 atoms): 150 to 349 s each on 16 vCPUs (AMD EPYC, Intel Xeon).", "relaxations with a learned potential, and not DFT, 7 runs (193 to 194 atoms): 4 to 12 s each on one shared H100.", "r²SCAN single point with a search for lower states in our DFT code (193 atoms): 13 s on one H100.", "HSE06 relaxation in our DFT code, 3 runs (193 to 194 atoms): 17 to 55 s each on one H100.", "HSE06 single point with a search for lower states in our DFT code, 4 runs (193 to 194 atoms): 42 to 47 s each on one H100.", "HISS single point with a search for lower states in our DFT code (193 atoms): 57 s on one H100.", "r²SCAN displacements of hydrogen in our DFT code (193 atoms): 449 s on 16 vCPUs (AMD EPYC)."]}